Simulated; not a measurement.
{"formula": "Pb3Zr2TiO9", "space_group": "Cm", "property": "large polarons", "method": {"name": "r²SCAN, by Fröhlich's model and Feynman's solution of it, from the band masses, the Born charges and the vibrations at Γ", "program": "dft", "known_error": "In our tests on six simple semiconductors and halides, the electrons' coupling lay within 20% of the value that follows from measurements in five (listed by Devreese, arXiv:cond-mat/0004497) and was half of it in CuCl (whose measured phonon we took from memory), and holes, edges of d or f bands and compounds of Pb, Bi or Po weren't tested."}, "notes": ["Spin–orbit coupling is left out. Where an edge is made of the levels of Pb, other than s levels, it can change that carrier's mass severalfold, and the other values change with the mass.", "Masses are in electron masses, at the polar phonons' energy from each band edge, and α is the Fröhlich coupling. The model leaves out short-range forces, which can trap a carrier whatever its α.", "Here k is in the reciprocal vectors of the cell that is given.", "The remaining notes are on the crystal's structure and ground state.", "In a wide-gap oxide of Ti, V, Nb, Ta, Mo or W, the gap in r²SCAN is typically 0 to 15% below the measured edge of absorption, by our tests.", "With spin–orbit coupling a gap in r²SCAN is usually too narrow, so it needn't be nearer the real one than the gap without."], "values": {"electron_frohlich_coupling": 3.02, "electron_polaron_binding_meV": 190, "electron_polaron_mass_m_e": null, "hole_frohlich_coupling": 2.21, "hole_polaron_binding_meV": 137, "hole_polaron_mass_m_e": 1.2, "mean_longitudinal_polar_phonon_meV": 60}, "structure": {"cell": {"a": 5.96, "b": 5.84, "c": 12.179, "beta": 90.65}, "sites": [["Pb", "2a", 0, 0, 0], ["Pb", "2a", 0.0036, 0, 0.3425], ["Pb", "2a", 0.0024, 0, 0.6864], ["Zr", "2a", 0.4472, 0, 0.1843], ["Zr", "2a", 0.4486, 0, 0.5276], ["Ti", "2a", 0.4715, 0, 0.8564], ["O", "2a", 0.3997, 0, 0.0159], ["O", "2a", 0.403, 0, 0.7053], ["O", "2a", 0.4046, 0, 0.3602], ["O", "4b", 0.1586, 0.2517, 0.8633], ["O", "4b", 0.1656, 0.2363, 0.1965], ["O", "4b", 0.1679, 0.2369, 0.5393]], "relaxed_in": "r²SCAN", "starting_structure": "a calculated one from the Materials Project"}, "ground_state": {"method": "r²SCAN", "program": "dft", "energy_above_hull_meV_per_atom": 32, "magnetic_order": "none"}, "notes_on_the_results": {"notes": ["ε∞ is 5.65 and ε₀ is 57.0, and 1/ε∞ − 1/ε₀, as a mean over directions, is 0.158. The longitudinal polar modes that screen most lie between 24 and 87 meV. One mean stands for them only roughly.", "Electrons, at the zone-boundary point k = (0, 0, 0.5): the conductivity mass is 1.9, and α uses ⟨√m⟩² = 1.5. Summed over the polar modes, α is 3.02, and with a mean phonon of 60 meV the length √(ħ/2mω) is 6.5 Å. The polaron is bound by 190 meV, and its mass is 4.3. With the band's anisotropy, the coupling adds to the polaron's mass, to first order, as α = 3.92 would in a round band. By direction and band, the masses run from about 0.52 to 4.0 or more, so one mass stands for them only roughly. The band is no ellipsoid, and by a rough estimate its warping could change the polaron's mass by over a fifth. So the polaron's mass counts as no value. Another valley at the zone-boundary point k = (0.5, 0.5, 0), 0.14 eV further from the gap, is left out.", "Holes, at the zone-boundary point k = (0, 0, 0.5): the conductivity mass is 0.75, and α uses ⟨√m⟩² = 0.81. Summed over the polar modes, α is 2.21, and with a mean phonon of 60 meV the length √(ħ/2mω) is 8.9 Å. The polaron is bound by 137 meV, and its mass is 1.2. With the band's anisotropy, the coupling adds to the polaron's mass, to first order, as α = 2.55 would in a round band. By direction and band, the masses run from about 0.37 to 1.4 or more, so one mass stands for them only roughly. Another valley at the zone-boundary point k = (0.5, 0.5, 0), 0.14 eV further from the gap, is left out.", "Each band within 0.12 eV of an edge is calculated out to 0.4 Å⁻¹ from it, and interpolated smoothly between the calculated directions. The conductivity mass is from the carriers' mean squared speed in those bands, by Boltzmann's weights. Their kT is set to two fifths of the phonons' energy, so that a parabolic band's current would be carried at that energy.", "For the coupling and the range of masses, a band is taken as a parabola in each direction, which understates α and the polaron's mass where it flattens further out. Where it doesn't reach the phonons' energy, the parabola is fitted where it comes nearest to that, and is rough. In the coupling, a split-off band counts by its Boltzmann factor at 300 K, or is left out if it's over 0.04 eV away and flat in some direction. A polaron's mass is the conductivity mass times the factor that Feynman's whole solution gives for the ellipsoid that best fits its band."]}, "run_times": {"this_property": ["r²SCAN DFPT Γ-point phonons, permittivity and Born charges with their ground state (15 atoms, 50 k-points, further k-points of its own for the field's response): 44 s on 16 vCPUs (AMD EPYC).", "r²SCAN DFPT Γ-point phonons with their ground state (15 atoms, 192 k-points): 1.7 min on 16 vCPUs (AMD EPYC).", "r²SCAN single point with band energies (15 atoms, 50 k-points, bands at 105 k-points): 14 s on 16 vCPUs (AMD EPYC).", "r²SCAN single point with band energies, 3 runs (15 atoms, 50 k-points, bands at 7 k-points): 9 to 12 s each on 4 vCPUs (AMD EPYC), summing to 32 s.", "Together these used 45 vCPU-minutes."]}}